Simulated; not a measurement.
{"material": "amorphous SiO₂/largely crystalline HfO₂ with an oxide layer of 75% Rb and 25% Ge", "family": "dipole layers between amorphous silica and largely crystalline hafnia", "design": {"dopant": "Rb", "codopant": "Ge", "share": 25}, "added_cations_1e14_per_cm2": {"Ge": 1.81, "Rb": 5.44}, "method": "Learned potentials made this structure. NEP89 quenched the two films, and PET-MAD relaxed them, and then, with every mass set to 25 u, melted the middle of the stack at 5000 K, held it at 3200 K for 4.5 ps, cooled it to 1400 K in 9 ps and then to 100 K, and relaxed it. r²SCAN at 500 eV (PAW, Γ point, dipole correction) then relaxed it for up to 12 steps, towards 0.12 eV/Å. Atoms tagged 0 stayed where the potentials put them, and those tagged 2 moved as one body. The undoped stacks' and crystalline oxides' values were calculated beforehand in the DFT code, with the same PAW files. A threshold shift is the vacuum step of a blank, which is the same stack with a layer of HfO₂, less this stack's.", "check_against_measurements": "This method missed its check: for six elements, differences between mean shifts were 0.32 V off, where 0.25 was allowed and predicting no change gives 0.44. That supports a large change's direction, and not its size. The other quantities are unchecked. No measured shift was compared for Ge. No measured shift was compared for Rb.", "limits": "There is no silicon channel, gate metal or fixed charge, and the layer was put at the interface by hand. The potentials have no explicit long-range electrostatics. PET-MAD's energies favour large dipoles more than r²SCAN's do, so it probably exaggerates differences between layers. The slab's free faces can set its gap. The melt's height is fixed by an assumed volume for each oxide, which the added thickness mostly repeats.", "note": "This is one small glass. Its step scatters from glass to glass by 0.6 to 1.2 V, depending on the layer, so only the mean of many is a prediction. A state's shares are as the DFT code divides it among the atoms, and another division would give other shares.", "zero_of_the_shifts": "The blank only adds HfO₂ to HfO₂, which should shift nothing, yet its vacuum step lies 0.26 ± 0.05 V from that of the stack with no layer, for an unknown cause. So the zero of these shifts is unsure by about that much, and those from the blank were mostly more negative than the measured ones.", "threshold_shift_of_all_cells_V": {"mean": -1.638, "standard_error": 0.102, "cells": 123, "mean_from_the_stack_with_no_layer": -1.373}, "r2SCAN": {"vacuum_step_hafnia_less_silica_eV": -0.964, "slab_gap_eV": 3.605, "highest_filled_state_shares": {"Si": 0.06, "O": 0.93, "Hf": 0.0, "Ge": 0.0, "Rb": 0.01}, "lowest_empty_state_shares": {"Si": 0.0, "O": 0.39, "Hf": 0.6, "Ge": 0.0, "Rb": 0.0}, "threshold_shift_V": -0.509, "largest_force_left_eV_per_angstrom": 0.332, "dopants": {"Ge": {"effective_coordination_number": 3.93, "oxygen_bond_angstrom": 1.758, "share_of_its_oxygens_on_Si": 0.12, "share_of_its_oxygens_on_Hf": 0.75}, "Rb": {"effective_coordination_number": 5.68, "oxygen_bond_angstrom": 2.913, "share_of_its_oxygens_on_Si": 0.64, "share_of_its_oxygens_on_Hf": 0.32}}, "Si_O_Si_bridges": 46, "oxygens_on_one_Si": 4, "O_O_bonds": 0}, "structure_from_the_learned_potentials": {"cell_angstrom": [10.5, 10.5, 29.0], "elements": "Si Si O O O O O Si O O Si O O O Si O O O Si O O Si Si O O O O Si O O O O Si O Si O Si O Si O O O O O Si O Si Si Si O O Si Si O O O O O O Si O O O O O Si O Si Si O Si O O O O Hf O Hf Hf Hf O O O O O O Hf Hf Hf O O O Hf Hf Hf O O O O O Hf O O O O Hf Hf O O Hf O Hf O O O Hf Hf O O O Hf Hf O O Hf O Hf Hf O Hf O Hf O O O O O O O O O O O O Ge O O O Rb O O Rb Rb Rb Rb O Rb O Ge", "tags": "000111010100000011001001000110110001111011011111100000000101101100010110222122122112112112122112112122221111222212121212121111222122111111112222111111111111111", "positions_angstrom": [[7.484, 8.54, 6.132], [7.099, 0.85, 6.121], [1.597, 6.34, 5.79], [6.206, 1.422, 12.21], [2.778, 10.215, 12.13], [8.428, 0.236, 11.279], [4.735, 9.194, 8.799], [2.79, 1.278, 11.691], [6.748, 2.186, 5.255], [1.233, 1.72, 11.585], [2.865, 2.581, 6.258], [6.34, 3.605, 7.365], [8.898, 7.745, 6.179], [1.711, 3.65, 5.821], [1.023, 4.974, 6.432], [5.766, 0.5, 7.021], [0.529, 10.039, 10.763], [7.578, 2.678, 10.26], [5.43, 6.338, 5.896], [4.28, 2.982, 5.617], [5.431, 3.84, 12.022], [6.027, 9.98, 8.271], [9.657, 0.68, 7.951], [9.776, 3.092, 11.304], [5.428, 6.012, 7.511], [2.886, 7.628, 7.747], [1.308, 4.886, 8.034], [1.79, 9.19, 11.349], [0.615, 6.198, 10.572], [9.919, 5.189, 6.24], [6.49, 0.308, 9.625], [8.061, 5.187, 11.43], [6.574, 5.019, 8.148], [10.076, 2.051, 8.746], [5.82, 3.424, 5.824], [1.56, 3.365, 9.857], [7.156, 1.22, 10.833], [4.563, 6.218, 11.508], [10.385, 7.089, 11.792], [6.456, 7.503, 5.466], [3.47, 1.599, 10.25], [9.52, 4.56, 9.301], [7.07, 8.876, 7.681], [9.952, 6.366, 13.09], [5.047, 4.906, 10.825], [6.275, 5.023, 9.707], [8.593, 4.01, 10.581], [5.202, 2.555, 12.941], [9.468, 9.705, 10.535], [3.097, 2.569, 7.857], [2.08, 8.963, 5.661], [1.762, 10.338, 6.491], [2.645, 7.499, 6.142], [8.332, 1.097, 7.141], [2.472, 10.2, 7.935], [7.482, 9.965, 5.321], [10.321, 6.966, 8.191], [2.602, 8.592, 10.115], [4.007, 6.961, 5.453], [0.251, 5.62, 9.099], [5.389, 3.014, 14.528], [2.395, 1.121, 5.737], [9.289, 9.951, 8.948], [3.952, 4.166, 9.858], [0.201, 0.15, 6.821], [9.241, 6.435, 7.069], [7.943, 5.784, 7.761], [0.344, 2.421, 10.312], [3.154, 8.936, 8.669], [9.314, 8.175, 11.064], [3.058, 2.952, 9.397], [5.884, 4.93, 5.168], [5.805, 3.971, 21.815], [5.807, 7.471, 21.809], [8.332, 0.478, 22.009], [0.413, 7.482, 19.7], [8.33, 7.476, 22.006], [4.548, 0.471, 23.392], [5.714, 0.599, 19.71], [9.798, 3.974, 23.404], [3.078, 7.468, 21.999], [8.624, 5.489, 16.311], [6.971, 0.371, 18.142], [0.558, 0.484, 21.811], [10.382, 4.723, 17.882], [2.263, 3.882, 18.434], [4.55, 3.969, 23.398], [8.294, 2.027, 18.137], [2.751, 9.148, 17.983], [5.838, 2.223, 23.772], [7.869, 3.988, 18.641], [0.554, 3.971, 21.821], [9.798, 7.474, 23.393], [8.524, 5.868, 18.331], [0.567, 4.035, 19.672], [3.399, 2.217, 23.827], [9.571, 9.244, 20.154], [4.095, 0.06, 18.719], [0.59, 9.226, 23.755], [3.476, 2.228, 16.559], [1.967, 9.222, 22.288], [0.556, 7.47, 21.811], [3.082, 0.474, 22.002], [3.4, 9.219, 23.813], [9.057, 2.626, 16.424], [0.313, 0.457, 19.668], [6.031, 3.895, 19.546], [1.691, 7.3, 18.052], [8.649, 5.729, 23.826], [9.802, 0.475, 23.396], [5.809, 0.481, 21.813], [1.962, 2.221, 22.301], [1.835, 5.785, 20.128], [5.838, 9.222, 23.76], [1.614, 0.501, 18.095], [7.214, 5.724, 22.298], [3.013, 1.946, 18.518], [8.33, 3.974, 22.018], [4.642, 5.422, 19.429], [3.4, 5.724, 23.824], [5.715, 7.272, 19.659], [7.217, 9.226, 22.296], [1.712, 2.131, 20.19], [9.836, 2.332, 19.457], [8.266, 9.2, 18.66], [9.456, 0.239, 18.082], [4.547, 7.469, 23.388], [1.962, 5.718, 22.3], [8.651, 9.225, 23.824], [3.046, 5.755, 18.264], [0.589, 5.726, 23.772], [7.214, 2.225, 22.303], [9.578, 7.71, 18.112], [6.675, 9.19, 20.123], [4.197, 7.701, 18.428], [4.582, 2.373, 19.727], [7.014, 5.754, 20.151], [7.058, 7.46, 18.172], [9.775, 5.779, 19.979], [5.874, 3.267, 17.476], [8.65, 2.224, 23.832], [5.838, 5.723, 23.764], [0.59, 2.221, 23.775], [3.079, 3.97, 22.015], [4.683, 3.435, 16.203], [1.667, 9.205, 20.062], [3.989, 5.074, 16.481], [0.579, 4.153, 15.073], [8.055, 4.446, 13.83], [7.076, 2.122, 20.133], [3.632, 2.049, 12.853], [4.928, 7.618, 15.365], [1.976, 4.799, 12.799], [0.437, 7.376, 15.392], [6.595, 7.736, 10.902], [2.8, 9.132, 16.128], [1.3, 1.199, 15.185], [1.189, 8.046, 12.284], [9.883, 4.201, 16.249]]}, "structure_after_r2SCAN": {"cell_angstrom": [10.5, 10.5, 29.0], "elements": "Si Si O O O O O Si O O Si O O O Si O O O Si O O Si Si O O O O Si O O O O Si O Si O Si O Si O O O O O Si O Si Si Si O O Si Si O O O O O O Si O O O O O Si O Si Si O Si O O O O Hf O Hf Hf Hf O O O O O O Hf Hf Hf O O O Hf Hf Hf O O O O O Hf O O O O Hf Hf O O Hf O Hf O O O Hf Hf O O O Hf Hf O O Hf O Hf Hf O Hf O Hf O O O O O O O O O O O O Ge O O O Rb O O Rb Rb Rb Rb O Rb O Ge", "tags": "000111010100000011001001000110110001111011011111100000000101101100010110222122122112112112122112112122221111222212121212121111222122111111112222111111111111111", "positions_angstrom": [[7.484, 8.54, 6.132], [7.099, 0.85, 6.121], [1.597, 6.34, 5.79], [6.297, 1.195, 12.037], [2.838, 10.161, 12.102], [8.574, 0.197, 11.228], [4.735, 9.194, 8.799], [2.848, 1.223, 11.662], [6.748, 2.186, 5.255], [1.29, 1.648, 11.516], [2.865, 2.581, 6.258], [6.34, 3.605, 7.365], [8.898, 7.745, 6.179], [1.711, 3.65, 5.821], [1.023, 4.974, 6.432], [5.766, 0.5, 7.021], [0.632, 9.949, 10.688], [7.67, 2.623, 10.219], [5.43, 6.338, 5.896], [4.28, 2.982, 5.617], [5.539, 3.662, 11.984], [6.027, 9.98, 8.271], [9.657, 0.68, 7.951], [9.846, 3.075, 11.292], [5.428, 6.012, 7.511], [2.886, 7.628, 7.747], [1.308, 4.886, 8.034], [1.861, 9.119, 11.341], [0.712, 6.206, 10.544], [9.919, 5.189, 6.24], [6.601, 0.255, 9.567], [8.032, 5.046, 11.571], [6.574, 5.019, 8.148], [10.076, 2.051, 8.746], [5.82, 3.424, 5.824], [1.604, 3.347, 9.839], [7.298, 1.139, 10.743], [4.752, 6.098, 11.621], [10.494, 7.024, 11.823], [6.456, 7.503, 5.466], [3.515, 1.553, 10.211], [9.516, 4.611, 9.354], [7.07, 8.876, 7.681], [10.148, 6.171, 13.069], [5.164, 4.792, 10.867], [6.34, 4.965, 9.71], [8.623, 3.98, 10.617], [5.375, 2.306, 12.807], [9.571, 9.623, 10.498], [3.097, 2.569, 7.857], [2.08, 8.963, 5.661], [1.762, 10.338, 6.491], [2.645, 7.499, 6.142], [8.332, 1.097, 7.141], [2.472, 10.2, 7.935], [7.482, 9.965, 5.321], [10.321, 6.966, 8.191], [2.679, 8.505, 10.122], [4.007, 6.961, 5.453], [0.268, 5.63, 9.1], [5.887, 2.518, 14.333], [2.395, 1.121, 5.737], [9.339, 9.904, 8.918], [3.999, 4.136, 9.906], [0.201, 0.15, 6.821], [9.241, 6.435, 7.069], [7.943, 5.784, 7.761], [0.393, 2.394, 10.292], [3.154, 8.936, 8.669], [9.402, 8.115, 11.102], [3.107, 2.927, 9.4], [5.884, 4.93, 5.168], [7.017, 2.821, 21.569], [7.019, 6.321, 21.562], [9.544, -0.673, 21.763], [1.547, 6.362, 19.478], [9.541, 6.326, 21.76], [5.76, -0.679, 23.146], [6.911, -0.536, 19.466], [11.01, 2.823, 23.158], [4.29, 6.318, 21.753], [9.728, 4.392, 16.114], [8.207, -0.707, 17.91], [1.77, -0.666, 21.564], [11.434, 3.408, 17.649], [3.469, 2.845, 18.291], [5.762, 2.819, 23.151], [9.537, 0.89, 17.961], [3.948, 8.097, 17.714], [7.05, 1.073, 23.526], [8.687, 2.788, 18.117], [1.766, 2.821, 21.575], [11.01, 6.324, 23.147], [9.629, 4.667, 18.128], [1.771, 2.889, 19.428], [4.611, 1.067, 23.58], [10.762, 8.098, 19.907], [5.368, -0.975, 18.302], [1.802, 8.076, 23.509], [4.12, 1.242, 16.192], [3.178, 8.072, 22.042], [1.768, 6.32, 21.564], [4.294, -0.676, 21.755], [4.611, 8.069, 23.567], [10.173, 1.455, 16.156], [1.559, -0.678, 19.426], [7.048, 2.738, 19.32], [2.811, 6.267, 17.847], [9.86, 4.579, 23.579], [11.014, -0.675, 23.149], [7.021, -0.669, 21.567], [3.174, 1.071, 22.054], [2.976, 4.703, 19.919], [7.05, 8.072, 23.513], [2.851, -0.588, 17.876], [8.426, 4.574, 22.051], [4.268, 0.904, 18.251], [9.542, 2.824, 21.772], [5.797, 4.367, 19.279], [4.612, 4.574, 23.577], [6.92, 6.138, 19.432], [8.429, 8.076, 22.05], [2.93, 0.989, 19.927], [11.012, 1.19, 19.288], [9.46, 8.061, 18.415], [10.703, -0.925, 17.829], [5.759, 6.318, 23.141], [3.174, 4.568, 22.054], [9.863, 8.074, 23.578], [4.173, 4.793, 18.155], [1.8, 4.576, 23.525], [8.426, 1.075, 22.056], [10.699, 6.518, 17.902], [7.89, 8.063, 19.875], [5.338, 6.653, 18.326], [5.739, 1.161, 19.686], [8.215, 4.559, 19.894], [8.223, 6.306, 17.949], [10.947, 4.594, 19.714], [6.158, 2.224, 17.416], [9.862, 1.074, 23.585], [7.05, 4.572, 23.518], [1.802, 1.071, 23.528], [4.29, 2.82, 21.769], [5.175, 2.596, 15.986], [2.87, 8.087, 19.823], [4.712, 4.272, 16.227], [1.489, 3.225, 14.681], [8.626, 3.798, 13.813], [8.267, 1.005, 19.871], [3.772, 1.924, 12.797], [5.499, 6.404, 14.425], [2.161, 4.622, 12.54], [1.31, 6.408, 15.339], [6.699, 7.649, 10.712], [3.84, 8.002, 15.863], [2.066, -0.101, 15.129], [1.267, 8.012, 12.32], [10.918, 3.065, 15.963]]}, "run_times": ["melt and quench of 2 cells with the learned potential PET-MAD, 64 runs (159 atoms): 2,054 to 6,371 s each on 4 vCPUs (AMD EPYC, Intel Xeon).", "r²SCAN relaxation, 125 runs (159 atoms): 105 to 773 s each on 16 vCPUs (AMD EPYC, Intel Xeon).", "HSE06 single point, 4 runs (159 atoms): 440 to 1,208 s each on 16 vCPUs (AMD EPYC, Intel Xeon)."]}